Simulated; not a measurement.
{"material": "amorphous B₅₅Si₄₅ oxide", "family": "silicate glasses and oxynitrides", "design": {"base": "B", "second": "Si", "second_percent": 45, "third": null, "third_percent": 0, "fourth": null, "fourth_percent": 0, "nitrogen": 0}, "nominal_atomic_percent": {"B": 20.18, "O": 63.3, "Si": 16.51}, "method": "The learned potential PET-MAD-S 1.6 cooled 6 melts of about 99 atoms (starting temperature 3800 to 4500 K) at 100 to 120 K/ps, with its pressure corrected to DFT's, to 45% of their starting temperature, and then to 300 K in a few ps. r²SCAN+rVV10 then relaxed each glass's atoms and volume at 0 K. Springs kept the hot anions from pairing. So fast a quench leaves more disorder than a real glass has, and the composition may really crystallise or unmix. VASP then calculated the cells in r²SCAN+rVV10 at one k-point, without spin. A learned potential proposes how the ions follow a strain or a field, and directions in which it slides are pinned. That can leave one cell's modulus a fifth too high. The moduli are Voigt's averages, an upper bound. Neighbours are counted within 1.32 times the cation's usual distance to its three nearest anions, and their means are over the cations. The mean bond length averages each kind of bond's median. The formation energy is from the elements' crystals and molecules, with no correction. The electrons' responses are plain r²SCAN's. The spectrum is of independent electrons on a finer mesh, with the empty bands raised by HSE06's shift. Tauc's line is fitted where α is 30,000 to 200,000 per cm, and no gap is given where it ends well below the cells' lowest transitions. The index is at 633 nm, from ε∞ in a finite field, with that spectrum's dispersion.", "check_against_measurements": {"summary": "Against measurements on dense films and bulk glasses of oxides and oxynitrides, this method's mean error, and its root-mean-square error in a change, were: density 1% low and 5% (45 cases); Young's modulus 18% low and 21% (29 cases); index 1% high and 3% (34 cases); dielectric constant κ 3% low and 37% (76 cases); Tauc gap 13% low and 23% (31 cases, and 1 with no value). Over amorphous materials of all sorts, they were 1% high and 2% for 50 bond lengths, and 1% high and 13% for 53 coordination numbers. No formation energy or thermal conductivity was compared.", "properties": {"density": {"bar": "met", "least_change_taken_as_resolved": "12%"}, "Young's modulus": {"bar": "missed, with an error in a change of 21% (23% among films), against a bar of 11% and 64% for predicting no change", "least_change_taken_as_resolved": "26%"}, "refractive index": {"bar": "missed, with an error in a change of 4.1% among films, against a bar of 3.5% and 19% for predicting no change", "least_change_taken_as_resolved": "7%"}, "dielectric constant κ": {"bar": "missed, with an error in a change of 37% (45% among films), against a bar of 15% and 90% for predicting no change", "least_change_taken_as_resolved": "57%"}, "Tauc gap": {"bar": "missed, with an error in a change of 23%, against a bar of 9% and 39% for predicting no change", "least_change_taken_as_resolved": "26%"}, "mean bond length": {"bar": "missed, with an error in a change of 2.7% among films, against a bar of 2% and 22% for predicting no change", "least_change_taken_as_resolved": "4%"}, "mean coordination number": {"bar": "missed, with an error in a change of 13% (15% among films), against a bar of 10% and 69% for predicting no change", "least_change_taken_as_resolved": "17%"}}}, "density_g_per_cm3": {"mean": 2.035, "standard_error": 0.05, "cells": 6}, "youngs_modulus_gpa": {"mean": 37.18, "standard_error": 4.02, "cells": 6}, "refractive_index": {"mean": 1.464, "standard_error": 0.017, "cells": 4}, "static_dielectric_constant": {"mean": 3.58, "standard_error": 0.156, "cells": 4}, "tauc_gap_ev": {"mean": 8.208, "standard_error": 0.034, "cells": 4}, "mean_coordination": {"mean": 3.459, "standard_error": 0.009, "cells": 6}, "mean_bond_length_angstrom": {"mean": 1.498, "standard_error": 0.001, "cells": 6}, "formation_energy_ev_per_atom": {"mean": -2.738, "standard_error": 0.004, "cells": 6}, "neighbours": {"B": {"O": {"number": 3.017, "median_distance_angstrom": 1.367}}, "O": {"B": {"number": 0.963, "median_distance_angstrom": 1.367}, "Si": {"number": 1.043, "median_distance_angstrom": 1.618}}, "Si": {"O": {"number": 4.0, "median_distance_angstrom": 1.618}}}, "spectrum": {"note": "Near and below the gap it includes the defect states that so fast a quench leaves.", "photon_energy_ev": [7.2, 7.7, 8.2, 8.7, 9.2, 9.7, 10.2, 10.7, 11.2], "epsilon_2": [0.0, 0.001, 0.013, 0.151, 0.529, 1.196, 1.651, 1.677, 1.729]}, "notes_on_the_results": {"remarks": ["HSE06's highest filled and lowest empty levels at Γ, which may be a defect's, lie 7.36, 7.60, 7.51, 7.51 eV apart in the cells. It puts the six levels on each side of the gap 1.15 eV further apart, on average, than r²SCAN does.", "Tauc's line is fitted to the cells' mean r²SCAN spectrum of independent electrons, raised by that much, where α is 30,000 to 200,000 cm⁻¹. α first reaches 10,000 cm⁻¹ at 8.45 eV and 100,000 cm⁻¹ at 9.10 eV.", "The cells' own indices are 1.514, 1.453, 1.445, 1.442, and those cells' mean density is 2.039 g/cm³."]}, "run_times": ["melt and quench on the learned potential PET-MAD-S 1.6, 6 runs (98 to 101 atoms): 3,330 to 10,803 s each on 4 vCPUs (AMD EPYC, Intel Xeon).", "r²SCAN+rVV10 relaxation in VASP, 6 runs (98 to 101 atoms): 198 to 913 s each on 16 vCPUs (AMD EPYC, Intel Xeon).", "r²SCAN response to a field in VASP, 4 runs (98 to 101 atoms): 693 to 1,843 s each on 16 vCPUs (AMD EPYC, Intel Xeon).", "r²SCAN+rVV10 force constants in VASP, 4 runs (98 to 101 atoms): 556 to 1,531 s each on 16 vCPUs (AMD EPYC).", "r²SCAN+rVV10 elastic constants in VASP, 6 runs (98 to 101 atoms): 639 to 1,144 s each on 16 vCPUs (AMD EPYC, Intel Xeon).", "HSE06 levels in VASP, 4 runs (98 to 101 atoms): 91 to 168 s each on 16 vCPUs (AMD EPYC, Intel Xeon).", "r²SCAN optical spectrum in VASP, 4 runs (98 to 101 atoms): 321 to 542 s each on 16 vCPUs (AMD EPYC, Intel Xeon).", "r²SCAN response to a field in VASP (again, by damped steps, as the Born charges had missed their sum rule), 3 runs (98 to 101 atoms): 947 to 5,569 s each on 16 vCPUs (AMD EPYC, Intel Xeon)."]}